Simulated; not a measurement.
{"formula": "WIr2Pt", "space_group": "Ama2", "property": "plasma frequency and Fermi velocity", "method": {"name": "r²SCAN", "program": "The DFT code and BoltzTraP2 26.3.1", "known_error": "In our tests on 28 metals, its plasma frequencies missed the measured ones by 13% in the median and were mostly too high, most of all in the magnets Fe and FeSn, at 1.7 and 2.6 times the measured."}, "notes": ["BoltzTraP2 interpolated the bands from 744 irreducible k-points. The sums over the Fermi surface are at 300 K, without spin–orbit coupling. The plasma frequency is Drude's, unscreened. All electrons are taken to have one mean free path λ, which isn't calculated. Correlations that make electrons heavier are left out."], "values": {"plasma_frequency_eV": 3.28, "rms_fermi_velocity_1e5_m_per_s": 3.15, "resistivity_times_mean_free_path_1e-16_ohm_m2": 15.6, "lowest_plasma_frequency_eV": 2.78, "highest_plasma_frequency_eV": 3.61, "resistivity_times_mean_free_path_along_best_axis_1e-16_ohm_m2": 13.5, "resistivity_times_mean_free_path_along_worst_axis_1e-16_ohm_m2": 19.3}, "structure": {"cell": {"a": 4.446, "b": 9.593, "c": 5.518}, "sites": [["W", "4b", 0.25, 0.1689, 0], ["Ir", "4b", 0.25, 0.1682, 0.4943], ["Ir", "4b", 0.25, 0.4202, 0.7504], ["Pt", "4b", 0.25, 0.4148, 0.254]], "relaxed_in": "r²SCAN", "starting_structure": "a calculated one from the Open Quantum Materials Database"}, "ground_state": {"method": "r²SCAN", "program": "dft", "energy_above_hull_meV_per_atom": 80, "magnetic_order": "none"}, "notes_on_the_results": {"notes": ["The plasma frequency is 3.61 eV along c, 3.40 along b and 2.78 along a, with a root mean square of 3.28. On their own k-mesh, these sums have 0.61 states per eV and atom at the Fermi level.", "The resistivity times λ is 13.5 × 10⁻¹⁶ Ω m² along c, 14.9 along b and 19.3 along a, with a harmonic mean of 15.6."]}, "run_times": {"this_property": ["r²SCAN single point with band energies (8 atoms, 360 k-points, bands at 115 k-points): 33 s on 4 vCPUs (AMD EPYC).", "r²SCAN single point with band energies, 4 runs (8 atoms, 360 k-points): from 12 s (bands at 295 k-points) to 28 s (bands at 744 k-points) on 16 vCPUs (AMD EPYC), summing to 75 s.", "BoltzTraP2, band interpolation and Boltzmann transport, 3 runs (8 atoms, 9 bands): from 4 s (295 irreducible k-points) to 7 s (744 irreducible k-points) on 4 vCPUs (AMD EPYC), summing to 16 s.", "Together these used 23 vCPU-minutes."]}}